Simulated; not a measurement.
{"formula": "MnRhPt3", "space_group": "Cmcm", "property": "plasma frequency and Fermi velocity", "method": {"name": "r²SCAN", "program": "The DFT code and BoltzTraP2 26.3.1", "known_error": "In our tests on 28 metals, its plasma frequencies missed the measured ones by 13% in the median and were mostly too high, most of all in the magnets Fe and FeSn, at 1.7 and 2.6 times the measured."}, "notes": ["BoltzTraP2 interpolated the bands from 1629 irreducible k-points. The sums over the Fermi surface are at 300 K, without spin–orbit coupling. The plasma frequency is Drude's, unscreened. All electrons are taken to have one mean free path λ, which isn't calculated. Correlations that make electrons heavier are left out.", "These are the figures of the magnetic order that is given, and can change much with that order.", "The remaining notes are on the crystal's structure and ground state.", "r²SCAN can give a metal moments that are too large, or that the real one lacks, and can choose the wrong order."], "structure": {"cell": {"a": 3.875, "b": 19.666, "c": 3.867}, "sites": [["Mn", "4c", 0, 0.1505, 0.25], ["Rh", "4c", 0, 0.3492, 0.25], ["Pt", "4c", 0, 0.5516, 0.25], ["Pt", "4c", 0, 0.7506, 0.25], ["Pt", "4c", 0, 0.9459, 0.25]], "relaxed_in": "r²SCAN", "starting_structure": "a calculated one from the Alexandria database"}, "values": {"plasma_frequency_eV": 3.96, "rms_fermi_velocity_1e5_m_per_s": 3.14, "resistivity_times_mean_free_path_1e-16_ohm_m2": 11.3, "lowest_plasma_frequency_eV": 2.69, "highest_plasma_frequency_eV": 4.58, "resistivity_times_mean_free_path_along_best_axis_1e-16_ohm_m2": 8.72, "resistivity_times_mean_free_path_along_worst_axis_1e-16_ohm_m2": 19.8}, "ground_state": {"method": "r²SCAN", "program": "dft", "energy_above_hull_meV_per_atom": 52, "magnetic_order": "antiferromagnetic"}, "notes_on_the_results": {"notes": ["The plasma frequency is 4.58 eV along c, 4.35 along a and 2.69 along b, with a root mean square of 3.96. On their own k-mesh, these sums have 0.90 states per eV and atom at the Fermi level.", "The resistivity times λ is 8.72 × 10⁻¹⁶ Ω m² along c, 9.89 along a and 19.8 along b, with a harmonic mean of 11.3."]}, "run_times": {"this_property": ["r²SCAN single point with band energies, 11 runs (10 atoms, 640 k-points, spin-polarised): from 58 s to 1.8 min (both of those: bands at 407 k-points) on 16 vCPUs (Intel Xeon), summing to 15 min.", "BoltzTraP2, band interpolation and Boltzmann transport, 4 runs (10 atoms, 22 bands): from 5 s (96 irreducible k-points) to 20 s (1,629 irreducible k-points) on 4 vCPUs (Intel Xeon), summing to 40 s.", "Together these used 4.0 vCPU-hours."]}}